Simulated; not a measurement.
{"property": "XPS core-level shifts at a defect", "host": "wurtzite GaN", "formula": "GaN", "space_group": "P6_3mc", "defect": "Al on a site of Ga next to an interstitial N", "symbol": "Al_Ga–N_i(+3)", "charge": 3, "series": ["Core-level shifts of Al in wurtzite GaN", "Core-level shifts of the host's atoms around a guest on a site of Ga next to an interstitial N in wurtzite GaN"], "method": "Every value is calculated by DFT, and not measured, in the plane-wave PAW program VASP 6.6.1. The cell has 156 sites, on a lattice from r²SCAN in our DFT code, with one mean-value k-point, a cutoff of 410 eV, a finer grid for the density than usual and the PAW files Al_GW, Ga_d_GW and N. The start is the lowest state of this charge in an earlier search of many sites, shapes and spins, in r²SCAN and HSE06. Its relaxation is in the meta-GGA r²SCAN, as a closed shell. That state's bonds, charges and core levels are used to choose at most three atoms, within 5.5 Å of the defect. On that structure, r²SCAN, the screened hybrid HSE06 and the GGA PBEsol give each one's binding energy as the difference of two total energies (ΔSCF), without and with a whole core hole. Its electron leaves the cell, the valence electrons relax, and the atoms and the other core electrons are held. The hole has no spin, and there is no spin–orbit coupling. Such an energy holds a constant of the PAW file, so only its shift is given, from a reference in the same supercell. Our own code aligns each cell with the perfect one by its far atoms' core levels, and takes out the potential of a charged defect's images, as Kumagai and Oba's point charges (Phys. Rev. B 89, 195205) in the crystal's calculated static permittivity. Bader charges are from critic2, with the smooth valence density summed in the whole density's basins, so they can differ from all-electron ones. The warm-ups start from neutral atoms' density, which in a charged cell draws a harmless warning from VASP's mixer (BRMIX).", "definitions": "A positive shift is to a higher binding energy. It's that between two peaks of one sample, with one Fermi level, in the limit of few defects. A defect that moves the Fermi level also moves all the peaks together, which isn't counted. A charged defect's own potential is counted, with no screening by free carriers or by a nearby defect of the other sign. The initial-state part is from the Kohn–Sham core level in the ground state, and the screening part is the rest, which is negative where the electrons screen the hole better than at the reference. The final state is the one that an SCF with a closed shell reached, and there are no satellites, widths or intensities. Few atoms lie beside a dilute defect, so a shift doesn't show that its peak could be seen. A small v is a vacancy.", "lab_check": "This method missed its lab check, whose mark was a mean miss of 25%. On 36 shifts of a host's atom with one or two known bonds changed, r²SCAN's mean miss was 0.63 eV, or 56% of the measured shifts' mean size (59% in HSE06 and 52% in PBEsol). Of the 34 that were measured at 0.3 eV or more, it gave 33 the right sign and 1 almost no shift, but it gave the smaller shift of Si–H in silicon the wrong sign. All are lines of O, C, Si, Ge or As, so no metal's line was checked, and none was measured at a lone defect in a bulk crystal. They are of the same bond at a surface, at an interface or in a film, where its strain, screening and charge differ. Our shift was too large in 13 of the 14 where our defect was charged (mostly O–H), and too small in 15 of the 22 where it was neutral. On 6 shifts between two forms of a guest, mostly in heavily doped or implanted samples, r²SCAN's mean miss was 2.55 eV (89%), with every sign right. Most of that miss is from two shifts in SiO₂ between forms of opposite charge, which it made about 2.5 times too large.", "known_error": "In our tests in r²SCAN, a cell about twice as large moved 35 shifts at 16 charged defects by a mean 0.02 eV (1.5% of their mean size) and at most 0.08, and 12 shifts at 6 neutral ones by a mean 0.04 eV (6%) and at most 0.15, at a deep defect in silicon. A cutoff of 600 eV with harder PAW files for the light elements moved 20 shifts by a mean 0.01 eV (0.7%). Like atoms' core levels in the perfect cells differ by up to 0.04 eV, and mostly by under 0.01, so a shift of under 0.1 eV means little. Searching 61 defects again, with three times the random moves, found a lower state at 7 of their 183 stable charges (4%).", "notes": ["In our tests on a few gas molecules, the frozen core of this PAW file for Al put two Al 2p shifts a mean 0.15 eV (12%) off all-electron ΔSCF's in PySCF."], "lines": [{"line": "Al 2p", "atom": "Al1", "which": "the defect's own Al", "neighbours_in_r²SCAN": "5 N at 1.86 to 2.19 Å and 3 Ga at 2.68 Å", "Bader_charge_in_r²SCAN_e": 2.44, "against": "the line of Al_Ga(0) in the same crystal", "shift_eV": {"r²SCAN": 1.67, "HSE06": 1.73, "PBEsol": 1.58}, "agreement_between_methods": "The three methods agree on the sign. They span 0.15 eV, or 9% of their mean size.", "parts_in_r²SCAN_eV": {"initial_state": 1.71, "screening": -0.04}, "alignment_and_images_included_in_r²SCAN_eV": 1.01, "reference_sites_in_r²SCAN": [{"neighbours": "4 N at 1.89 to 1.90 Å", "Bader_charge_e": 2.41}]}, {"line": "N 1s", "atom": "N2", "which": "part of the defect itself, on no site of N's own or sharing one", "neighbours_in_r²SCAN": "1 N at 1.14 Å and 1 Al at 1.92 Å", "Bader_charge_in_r²SCAN_e": -0.24, "against": "the line of N in the perfect crystal", "no_value": {"r²SCAN": "With the core hole, the far atoms feel about half of the usual charge or less, by a rough test of ours. So unless a filled defect level is only polarised, the valence band may have given the defect much of an electron, leaving a hole spread over the cell, whose energy this cell can't give."}}, {"line": "Ga 2p", "atom": "Ga11", "which": "the Ga whose bonds the defect changes most, or one of several such, which is on or near a site of its own, 2.8 Å from the nearest part of the defect", "neighbours_in_r²SCAN": "4 N at 1.87 to 2.34 Å", "Bader_charge_in_r²SCAN_e": 1.56, "against": "the line of Ga in the perfect crystal", "shift_eV": {"r²SCAN": 1.88, "HSE06": 1.98, "PBEsol": 1.79}, "agreement_between_methods": "The three methods agree on the sign. They span 0.19 eV, or 10% of their mean size.", "parts_in_r²SCAN_eV": {"initial_state": 1.98, "screening": -0.1}, "alignment_and_images_included_in_r²SCAN_eV": 0.95, "reference_sites_in_r²SCAN": [{"neighbours": "4 N at 1.95 Å", "Bader_charge_e": 1.61}]}], "structure_in_r²SCAN": {"shape": "One Al lies 0.87 Å from a 4-fold site of Ga, with 5 N at 1.86 to 2.19 Å and 3 Ga at 2.68 Å. One N lies 0.90 Å from a 4-fold site of N, with 1 N at 1.14 Å and 1 Al at 1.92 Å. Those two atoms are 1.92 Å apart.", "largest_force_eV_per_Å": 0.03, "triplet_above_the_closed_shell_at_this_structure_and_k_point_eV": 1.29, "nearest_and_most_shifted_atoms": {"columns": "atom, x, y and z (Å from the defect's middle), Bader charge (e), and initial-state shift (eV; Al 2p, Ga 2p and N 1s) from its own site in the perfect crystal, or for one of the defect's own atoms from its reference", "rows": ["Al1 0.000 0.000 -0.960 +2.44 +1.71", "N2 0.001 0.000 0.960 -0.24 +6.05", "N3 -0.003 -0.008 2.098 -0.25 +5.82", "N4 -0.001 1.854 -0.809 -1.76 +1.00", "N5 -1.607 -0.927 -0.809 -1.76 +1.00", "N6 1.607 -0.926 -0.807 -1.76 +1.00", "N7 0.002 0.002 -3.153 -1.76 +1.42", "Ga8 -1.696 -0.978 -2.793 +1.61 +1.14", "Ga9 1.700 -0.980 -2.789 +1.61 +1.14", "Ga10 0.003 1.963 -2.790 +1.61 +1.14", "Ga11 -0.001 2.256 2.672 +1.56 +1.98", "Ga12 1.956 -1.128 2.671 +1.57 +1.97", "Ga13 -1.962 -1.127 2.667 +1.56 +1.98", "Ga14 1.592 2.752 -0.118 +1.64 +0.97", "Ga15 1.591 -2.755 -0.119 +1.64 +0.97", "Ga16 -1.590 2.757 -0.119 +1.64 +0.98", "N17 0.003 1.857 4.503 -1.58 +1.30", "N18 1.615 -0.926 4.503 -1.58 +1.30"]}, "references": {"Al_Ga(0)": "One Al lies on a 4-fold site of Ga, with 4 N at 1.89 to 1.90 Å."}, "primitive_cell_Å": ["3.1839 0.0000 0.0000", "-1.5920 2.7574 0.0000", "0.0000 0.0000 5.1846"], "supercell_matrix": [[3, -1, 1], [-2, -3, 2], [1, -2, -2]], "nearest_image_Å": 12.6}, "run_times": ["r²SCAN relaxation in VASP, with core levels and a triplet's single point, 2 runs (156 to 157 atoms): 1,264 to 2,653 s each on 16 vCPUs (AMD EPYC).", "r²SCAN relaxation of the perfect cell in VASP, with core levels (156 atoms): 701 s on 16 vCPUs (AMD EPYC).", "r²SCAN single point in VASP, and its Bader charges in critic2, 3 runs (156 to 157 atoms): 426 to 752 s each on 16 vCPUs (AMD EPYC).", "r²SCAN single points without a core hole and with each, in VASP, from a semilocal warm-up, 4 runs (156 to 157 atoms): 733 to 1,234 s each on 16 vCPUs (AMD EPYC).", "HSE06 single point without a core hole, in VASP, from a semilocal warm-up, 3 runs (156 to 157 atoms): 2,402 to 3,015 s each on 16 vCPUs (AMD EPYC).", "HSE06 single point with a core hole, in VASP, from a semilocal warm-up, 5 runs (156 to 157 atoms): 1,786 to 3,697 s each on 16 vCPUs (AMD EPYC, Intel Xeon).", "PBEsol single points without a core hole and with each, in VASP, from a semilocal warm-up, 4 runs (156 to 157 atoms): 486 to 1,058 s each on 16 vCPUs (AMD EPYC, Intel Xeon).", "PBEsol single point without a core hole, in VASP, from a semilocal warm-up (156 atoms): 181 s on 16 vCPUs (Intel Xeon)."]}